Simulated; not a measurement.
{"formula": "TaZn2", "space_group": "P6_3/mmc", "property": "electric field gradients and quadrupole couplings", "method": {"name": "r²SCAN", "program": "dft", "known_error": "In our tests on 74 crystals, 83 quadrupole couplings of various elements lay typically 10% from the measured ones, and within 25% four times in five, though small ones can be far off."}, "notes": ["The gradients are for atoms at rest. Vzz is the tensor's principal value of largest size. A coupling is the size of eQVzz/h, for the isotope's tabulated quadrupole moment Q (Stone, IAEA, INDC(NDS)-0833, 2021). A site's number counts its element's sites in the structure's order.", "Spin–orbit coupling is left out, which can move the gradients at and beside Ta. In our tests it moved some heavy elements' by next to nothing, and Bi's in Bi₂Se₃ by over half."], "caution": "Some of these results are doubtful; see the notes after them.", "structure": {"cell": {"a": 4.994, "c": 16.161}, "sites": [["Ta", "4e", 0, 0, 0.0913], ["Ta", "4f", "1/3", "2/3", 0.1565], ["Zn", "4f", "1/3", "2/3", 0.6268], ["Zn", "6g", 0.5, 0, 0], ["Zn", "6h", 0.8392, 0.6784, 0.25]], "relaxed_in": "r²SCAN", "starting_structure": "a calculated one from the Materials Project"}, "values": {"sites": {"Ta1": {"Vzz_1e21_V_per_m2": -4.11, "asymmetry": 0.0, "isotope": "181Ta", "quadrupole_coupling_size_MHz": 315, "highest_NQR_line_MHz": 67.5}, "Ta2": {"Vzz_1e21_V_per_m2": 0.63, "asymmetry": 0.0, "isotope": "181Ta", "quadrupole_coupling_size_MHz": 48.0, "highest_NQR_line_MHz": 10.3}, "Zn1": {"Vzz_1e21_V_per_m2": 4.58, "asymmetry": 0.0, "Vzz_axis": "along c", "isotope": "67Zn", "quadrupole_coupling_size_MHz": 13.5, "highest_NQR_line_MHz": 4.05}, "Zn2": {"Vzz_1e21_V_per_m2": 5.65, "asymmetry": 0.15, "Vzz_axis": "at 35° to its shortest bond (to Zn)", "isotope": "67Zn", "quadrupole_coupling_size_MHz": 16.7, "highest_NQR_line_MHz": 4.98}, "Zn3": {"Vzz_1e21_V_per_m2": 4.48, "asymmetry": 0.08, "Vzz_axis": "at right angles to c", "isotope": "67Zn", "quadrupole_coupling_size_MHz": 13.2, "highest_NQR_line_MHz": 3.96}}}, "ground_state": {"method": "r²SCAN", "program": "dft", "energy_above_hull_meV_per_atom": 0, "magnetic_order": "none"}, "notes_on_the_results": {"notes": ["At Ta1 and Ta2, a coarser mesh of k-points may change the gradient by up to a quarter, or by 0.04 × 10²¹ V/m² where it is small."]}, "run_times": {"this_property": ["r²SCAN single point with electric field gradients, 2 runs (24 atoms): 12 s (300 k-points) and 24 s (676 k-points) on 16 vCPUs (AMD EPYC)."]}}